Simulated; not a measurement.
{"material": "amorphous Si₉₀H₁₀ at 2.313 g/cm³", "nominal_atomic_percent": {"H": 10.0, "Si": 90.0}, "how_its_cells_were_made": "Learned potentials (NEPs) cooled 6 melts of about 107 atoms (starting temperature 1900 to 2300 K) at 4.2 to 290 K/ps, at the stated density. Of several coolings of each, the amorphous one of lowest energy was annealed by the learned potential PET-MAD. The amorphous ones were 6 from NEP89. VASP, in r²SCAN+rVV10 without spin, then relaxed each glass's atoms at 0 K. Springs hindered gas molecules from forming while it was hot. The density is an input. So fast a quench leaves far more dangling bonds than a real film has, and the composition may really crystallise or unmix.", "cell": "Number 1 of 6. One cell's values scatter about the glass's.", "atoms_in_the_cell": {"H": 10, "Si": 95}, "structure": {"method": "A learned potential's quench, last relaxed in r²SCAN+rVV10 by our DFT code.", "cubic_cell_side_angstrom": 12.435, "positions_angstrom": {"H": [[4.72, 2.16, 5.74], [11.45, 3.23, 7.26], [6.99, 11.88, 6.43], [10.64, 9.35, 7.64], [9.38, 12.36, 5.87], [5.81, 9.46, 9.09], [10.71, 10.78, 9.56], [7.91, 2.39, 0.05], [9.47, 3.39, 6.55], [8.11, 1.28, 7.65]], "Si": [[4.86, 5.56, 8.6], [12.08, 8.63, 11.17], [1.4, 8.88, 3.5], [2.61, 0.58, 11.44], [1.29, 9.65, 9.79], [1.51, 10.12, 1.56], [8.45, 9.55, 1.62], [11.1, 5.31, 9.26], [3.6, 8.36, 6.85], [5.13, 8.0, 3.5], [9.75, 4.68, 5.86], [8.43, 7.68, 9.33], [4.08, 7.0, 10.26], [0.42, 7.16, 6.42], [3.11, 8.71, 0.6], [2.02, 3.57, 4.48], [5.34, 5.66, 3.16], [8.16, 7.29, 1.13], [1.78, 2.09, 6.25], [9.82, 3.46, 9.95], [12.42, 4.41, 11.86], [10.88, 6.23, 7.17], [7.24, 2.06, 3.9], [4.33, 11.41, 11.67], [7.83, 5.93, 6.08], [11.44, 0.03, 12.22], [7.13, 5.27, 1.72], [3.89, 3.83, 2.92], [0.8, 4.51, 9.61], [0.4, 1.28, 8.99], [4.05, 6.1, 6.45], [3.43, 9.29, 10.81], [7.26, 5.81, 8.41], [6.07, 2.84, 5.77], [6.61, 4.3, 11.83], [10.92, 1.31, 10.27], [8.47, 0.01, 4.19], [10.64, 12.4, 6.87], [7.56, 3.78, 9.55], [3.42, 9.17, 4.6], [5.07, 1.31, 8.83], [0.96, 1.01, 0.55], [4.06, 3.37, 9.35], [11.35, 6.31, 2.69], [5.84, 5.13, 5.31], [9.12, 2.54, 0.93], [6.95, 2.21, 7.85], [1.65, 8.05, 8.14], [5.7, 2.22, 0.02], [5.08, 6.0, 12.06], [10.14, 4.16, 12.11], [4.8, 10.03, 7.94], [8.63, 8.03, 5.38], [5.96, 10.83, 6.14], [9.65, 8.24, 7.44], [8.53, 3.68, 2.81], [11.89, 10.18, 0.44], [3.62, 2.75, 11.55], [1.69, 11.95, 9.58], [1.29, 6.62, 3.06], [10.47, 12.08, 3.09], [7.06, 9.29, 10.3], [5.94, 0.45, 10.79], [6.76, 9.17, 4.73], [0.7, 6.68, 11.9], [7.82, 11.51, 10.37], [4.18, 0.04, 2.73], [10.52, 8.17, 3.92], [7.22, 10.79, 3.16], [10.6, 4.3, 3.73], [0.1, 0.42, 3.8], [1.96, 5.79, 5.23], [2.35, 12.21, 6.22], [11.96, 1.87, 6.9], [4.09, 11.43, 4.82], [0.03, 2.85, 3.42], [1.9, 6.5, 9.88], [10.36, 7.12, 10.65], [2.88, 4.16, 0.87], [10.15, 6.35, 0.47], [7.86, 11.36, 0.3], [0.8, 3.19, 1.2], [1.86, 12.29, 2.32], [5.37, 2.03, 2.41], [3.55, 11.99, 8.22], [10.55, 9.89, 2.35], [12.28, 9.06, 5.16], [2.42, 6.48, 1.0], [5.6, 11.26, 1.29], [0.09, 11.38, 5.78], [1.97, 2.93, 8.43], [6.41, 7.89, 12.15], [5.23, 8.98, 1.41], [9.59, 0.33, 1.09], [9.89, 11.97, 9.14]]}}, "density": {"method": "It's an input.", "g_per_cm3": 2.31}, "pressure": {"method": "The static pressure at that density, in r²SCAN+rVV10 by our DFT code.", "known_error": "It was within 1.5 GPa of VASP's in 19 films. It depends on the quench, and isn't a prediction of a deposited film's stress.", "gpa": 2.1}, "thermal_conductivity": {"method": "Calculated by the harmonic theory of Allen and Feldman, in r²SCAN+rVV10 without spin, by our plane-wave PAW DFT code. That relaxed the cell's atoms again at its volume, to 0.003 eV/Å, and found its force constants by perturbation theory, at 500 eV and the k-point (¼, ¼, ¼). They were interpolated to 4×4×4 wavevectors. The long-ranged forces of the Born charges are left out in this cell, where the filled and empty levels at that k-point, which may be a defect's, lie within 0.5 eV, and the levels there are smeared by 0.05 eV. A mode's diffusivity sums its couplings to the others by the heat flux, and we gave that sum's delta function a Gaussian's standard deviation of 1.2 meV, which is four spacings of the lower half of the modes. The modes have Bose–Einstein statistics, and the structure is frozen at every temperature. Anharmonicity, the long free paths of sound waves, any electrons' heat and a film's interfaces are left out.", "known_error": "It failed its check, and can read far too low. For 17 films of silicon nitride, silicon and carbon at room temperature, it gave a median 0.7 of the measured value, and 0.4 to 1.0 for eight in ten. It told them apart no better than one constant does. Hydrogenated silicon came out at a third of the measured value, and a bulk diamond-like carbon at under a tenth. Three carbon films read 0.8 to 1.5 at room temperature, and 0.4 to 0.9 at 100 K.", "cautions": ["Some of these results are doubtful; see the notes after them."], "at_300_k_w_per_m_k": 0.723, "along_x_y_and_z_at_300_k_w_per_m_k": [0.682, 0.801, 0.685], "by_temperature_w_per_m_k": {"100 K": 0.44, "150 K": 0.572, "200 K": 0.649, "250 K": 0.694, "300 K": 0.723, "400 K": 0.755, "500 K": 0.771, "600 K": 0.78}, "notes_on_the_results": {"cautions": ["In this cell, halving or doubling the Gaussian changes the value at 100 K by 14%."]}}, "run_times": ["r²SCAN+rVV10 relaxation, perturbation theory and Allen–Feldman sums in our DFT code (105 atoms): 1,473 s on 16 vCPUs (AMD EPYC)."]}